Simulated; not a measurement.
{"formula": "Mg5SeS4", "space_group": "I4/mmm", "property": "phonon spectrum", "method": {"name": "harmonic phonons by finite displacements in r²SCAN", "program": "The DFT code for the forces and phonopy 4.13 for the interpolation, with our own scripts for the force constants and sums", "known_error": "In our tests of r²SCAN on insulators without moments, the highest optical frequency at Γ, without any longitudinal shift, was typically 1.3% from the measured one (91 crystals) and the entropy at 298 K 1.2% (62), with nine in ten within about 6 and 4%, but one soft polar mode was 30% too low."}, "notes": ["The force constants are from frozen waves at 4 distinct wavevectors, on a superlattice that is at least 7 Å across.", "The LO–TO splitting is from Born charges and ε∞ found by perturbation theory with r²SCAN.", "The optical frequencies at Γ are without the shift of the longitudinal modes.", "On a superlattice under 10 Å across the displacements may be off by 5% or more, since it has few of the long waves on which they rest.", "The sums over the modes are given whether or not the crystal survives to each temperature, and leave out anharmonicity and thermal expansion.", "An instability between the calculated wavevectors could be missed, as could a weak one to a uniform strain.", "The Debye temperature is that of a Debye spectrum with the same mean frequency, and can lie far from the usual one, which rests on the sound waves.", "The dispersion's lines are in the reciprocal axes of the conventional cell, and run from Γ up to the wave that doubles the primitive cell. A point with * is interpolated, which is least sure for the lowest branches, and can make a real mode imaginary. At ζ = 0 the longitudinal modes have their shift for that direction. On a superlattice under 10 Å across, a low mode with * can be off by half or more, as one was in our test of HfVGe.", "Wavevectors q are in the reciprocal axes of the conventional cell.", "The remaining notes are on the crystal's structure and ground state.", "The gap in r²SCAN is typically 20 to 30% too narrow, by our tests."], "structure": {"cell": {"a": 3.722, "c": 26.274}, "sites": [["Mg", "2a", 0, 0, 0], ["Mg", "4e", 0, 0, 0.2003], ["Mg", "4e", 0, 0, 0.3964], ["Se", "2b", 0, 0, 0.5], ["S", "4e", 0, 0, 0.1018], ["S", "4e", 0, 0, 0.2989]], "relaxed_in": "r²SCAN", "starting_structure": "a calculated one from the Alexandria database"}, "values": {"has_imaginary_modes": false, "highest_frequency_cm-1": 406, "optical_frequencies_at_gamma_cm-1": [83, 83, 97, 97, 121, 121, 131, 131, 150, 167, 173, 212, 212, 220, 220, 225, 231, 231, 241, 241, 243, 258, 264, 264, 300, 330, 358], "highest_longitudinal_frequency_at_gamma_cm-1": 406, "frequencies_at_zone_boundary_cm-1": {"q = (0, 0, 1)": [49, 49, 56, 56, 83, 90, 104, 104, 122, 122, 131, 131, 171, 205, 212, 212, 220, 220, 231, 231, 241, 241, 248, 249, 264, 264, 292, 304, 369, 403], "q = (1/2, 1/2, 0)": [111, 112, 114, 128, 145, 147, 164, 164, 165, 180, 180, 182, 188, 189, 214, 216, 243, 243, 252, 255, 256, 258, 269, 272, 277, 280, 281, 283, 285, 286], "q = (1/2, 0, 1/2)": [119, 134, 141, 160, 166, 168, 168, 168, 169, 174, 179, 181, 185, 185, 187, 198, 218, 222, 239, 246, 250, 267, 268, 290, 291, 316, 325, 346, 348, 366]}, "dispersion_cm-1": {"(ζ, 0, 0)": {"ζ = 0": [0, 0, 0, 83, 84, 97, 97, 121, 121, 131, 131, 150, 167, 173, 212, 220, 220, 225, 230, 231, 241, 241, 243, 257, 258, 264, 300, 330, 358, 385], "ζ = 1/2*": [119, 134, 141, 160, 166, 167, 168, 168, 169, 175, 179, 181, 185, 185, 185, 199, 220, 220, 239, 245, 251, 267, 268, 288, 293, 314, 330, 338, 353, 365], "ζ = 1": [49, 49, 56, 56, 83, 90, 104, 104, 122, 122, 131, 131, 171, 205, 212, 212, 220, 220, 231, 231, 241, 241, 248, 249, 264, 264, 292, 304, 369, 403]}, "(ζ, ζ, 0)": {"ζ = 0": [0, 0, 0, 83, 84, 97, 97, 121, 121, 131, 131, 150, 167, 173, 212, 220, 220, 225, 230, 231, 241, 241, 243, 257, 258, 264, 300, 330, 358, 385], "ζ = 1/4*": [91, 104, 118, 130, 147, 153, 153, 166, 169, 174, 175, 185, 202, 205, 205, 223, 232, 235, 240, 247, 254, 254, 262, 262, 270, 286, 290, 319, 330, 341], "ζ = 1/2": [111, 112, 114, 128, 145, 147, 164, 164, 165, 180, 180, 182, 188, 189, 214, 216, 243, 243, 252, 255, 256, 258, 269, 272, 277, 280, 281, 283, 285, 286]}, "(0, 0, ζ)": {"ζ = 0": [0, 0, 0, 83, 83, 97, 97, 121, 121, 131, 131, 151, 173, 182, 212, 212, 220, 220, 225, 231, 231, 241, 241, 258, 264, 264, 300, 314, 358, 406], "ζ = 1/2*": [27, 27, 44, 73, 73, 101, 101, 122, 122, 125, 131, 131, 175, 193, 212, 212, 220, 220, 231, 231, 236, 241, 241, 254, 264, 264, 299, 307, 364, 404], "ζ = 1": [49, 49, 56, 56, 83, 90, 104, 104, 122, 122, 131, 131, 171, 205, 212, 212, 220, 220, 231, 231, 241, 241, 248, 249, 264, 264, 292, 304, 369, 403]}}, "density_of_states": {"bin_width_cm-1": 25, "percent_of_modes": [0, 0, 1, 2, 8, 9, 12, 12, 12, 12, 12, 9, 3, 3, 3, 0, 0]}, "mean_frequency_cm-1": 213, "mean_frequency_by_element_cm-1": {"Mg": 219, "Se": 148, "S": 222}, "debye_temperature_of_the_mean_frequency_K": 409, "widest_gap_cm-1": 0, "zero_point_energy_meV_per_atom": 39.6, "vibrational_free_energy_meV_per_atom": {"50 K": 39, "100 K": 38, "200 K": 24, "298 K": 1, "600 K": -112, "1000 K": -320}, "vibrational_entropy_J_per_K_mol_atoms": {"50 K": 1.2, "100 K": 6.6, "200 K": 18.3, "298 K": 26.9, "600 K": 43.5, "1000 K": 56.0}, "isochoric_heat_capacity_J_per_K_mol_atoms": {"50 K": 3.7, "100 K": 12.5, "200 K": 20.4, "298 K": 22.7, "600 K": 24.4, "1000 K": 24.7}, "isochoric_specific_heat_at_298_K_J_per_g_K": 0.69, "mean_on_site_force_constant_N_per_m": {"Mg": 76, "Se": 117, "S": 100}, "rms_displacement_along_one_axis_at_298_K_Å": {"Mg": 0.099, "Se": 0.08, "S": 0.083}, "rms_displacement_along_one_axis_at_0_K_Å": {"Mg": 0.06, "Se": 0.041, "S": 0.051}, "rms_displacement_by_axis_at_298_K_Å": {"Mg": {"c": 0.1, "perpendicular to c": 0.098}, "Se": {"c": 0.082, "perpendicular to c": 0.079}, "S": {"c": 0.079, "perpendicular to c": 0.085}}}, "ground_state": {"method": "r²SCAN", "program": "dft", "energy_above_hull_meV_per_atom": 13, "magnetic_order": "none"}, "notes_on_the_results": {"notes": ["The zone's boundary is listed only where a wave doubles the cell. The softest mode there has 50% of its kinetic energy on Se, 30% on Mg and 19% on S, and moves the atoms mostly perpendicular to c.", "The spectrum has no gap wider than 6 cm⁻¹."]}, "run_times": {"this_property": ["r²SCAN single point (10 atoms, 200 k-points): 8 s on 4 vCPUs (AMD EPYC).", "r²SCAN single point, 34 runs: from 9 s (10 atoms, 200 k-points) to 29 s (20 atoms, 100 k-points) on 16 vCPUs (AMD EPYC), summing to 10 min.", "r²SCAN DFPT permittivity and Born charges with their ground state (10 atoms, 49 k-points, further k-points of its own for the field's response): 30 s on 4 vCPUs (AMD EPYC).", "phonopy, phonon spectrum and thermal properties from given force constants (10 atoms): 2 s on 4 vCPUs (AMD EPYC).", "phonopy, phonon density of states from given force constants (10 atoms): 2 s on 4 vCPUs (AMD EPYC).", "phonopy, phonon dispersion from given force constants (10 atoms): 2 s on 4 vCPUs (AMD EPYC).", "Together these used 2.7 vCPU-hours."]}}